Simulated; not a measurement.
{"formula": "BaCrO4", "space_group": "Pnma", "property": "the elastic constants, and the bulk, shear and Young's moduli", "method": {"name": "small strains, starting from the crystal as relaxed in BLYP", "program": "our DFT code", "run_in": "BLYP", "as_run": ["Our DFT code strained the relaxed crystal, in BLYP."], "in_general": "The cell is strained slightly along each independent direction, its atoms are relaxed, and the elastic constants are read from the stresses, in the ground state's own method and magnetic order. The moduli are Hill's means for a dense polycrystal at 0 K. They say how a perfect crystal gives at first, and nothing of when it yields or breaks. Our DFT code, VASP or ABINIT gives the forces and stresses, and our own scripts fit the constants to them. Outside our DFT code they also relax the atoms, and they correct VASP's stress for its cutoff."}, "notes": ["Our DFT code strained the relaxed crystal, in BLYP."], "caution": "Some of these results are doubtful; see the notes after them.", "values": {"bulk_modulus_in_GPa": null, "shear_modulus_in_GPa": null, "Young's_modulus_in_GPa": null}, "structure": {"cell": {"a": 9.213, "b": 5.826, "c": 7.517}, "sites": [["Ba", "4c", 0.1825, 0.25, 0.1554], ["Cr", "4c", 0.0562, 0.25, 0.6885], ["O", "4c", 0.1796, 0.25, 0.5287], ["O", "4c", 0.39, 0.25, 0.8929], ["O", "8d", 0.0786, 0.0162, 0.815]], "relaxed_in": "BLYP", "starting_structure": "a calculated one from the Materials Project"}, "notes_on_the_results": {"notes": ["Stiffness: a strain of about 1% moves atoms by up to 0.27 Å, too far for the stresses to be taken as linear in it, so there are no reliable elastic constants. The crystal is very soft along that motion, or unstable. Atoms of the site O3 move furthest, one of them roughly along [121], under the strain ε₃ = +1%, ε₆ = −1.5% (x along a and y in the plane of a and b).", "A linear fit to the stresses all the same gives, in GPa, C₁₁ = 72.8, C₁₂ = 45.0, C₁₃ = 40.7, C₂₂ = 50.5, C₂₃ = 13.7, C₃₃ = 27.2, C₄₄ = 8.0, C₅₅ = 22.3, C₆₆ = 8.1 (atoms relaxed under strains of about 1%, x along a and y in the plane of a and b). By those the crystal would be mechanically unstable. These numbers may be far off, and don't count as results."]}, "run_times": {"this_calculation": ["Our DFT code, BLYP relaxation in a fixed cell for the elastic constants, 6 runs (24 atoms, 54 k-points): from 24 s (7 steps) to 68 s (21 steps) on 16 vCPUs (AMD EPYC), summing to 3.9 min."]}}